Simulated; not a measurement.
{"title": "Diffusion of Os through Mo₃Al, by Mo vacancies", "series": ["Guests in Mo₃Al, on the Mo site", "Os in intermetallic compounds, on a host atom's site"], "method": "Plane-wave PAW DFT in our DFT code, in a neutral periodic cell of the ideal crystal, of fixed size, at 0 K, with no zero-point energy or spin–orbit coupling. The learned potential PET-MAD-S 1.6 proposed starting structures, and gives none of the values. r²SCAN relaxed them with quicker settings: a 2×2×2 k-mesh, a smearing of 0.2 eV, coarser grids, larger cores for a host's late metals, and plane waves that fade out around 390 eV. r²SCAN's energies are single points at those structures, on a 5×5×5 mesh (interpolated from a coarser one) with that cutoff at 570 eV and a search for lower electronic and magnetic states, and are extrapolated from a smearing of 0.1 eV to none. PBEsol, RPBE and optB86b-vdW gave single points on the coarse mesh, with spin only where r²SCAN has moments and with those structures stretched to each one's own lattice, and take r²SCAN's correction for the mesh.", "search": "The potential found 12 forms and tried 68 paths between them. r²SCAN then made 13 relaxations, screened the saddles that could matter by single points, and made 9 climbing-image elastic bands, from bent starts. No saddle's vibrations were calculated. The search allows one vacancy, within 4.7 Å of the guest, and at most one host atom on a wrong site, so it leaves out clusters of vacancies. This is diffusion through the perfect lattice, while in a real film grain boundaries are often much faster.", "definitions": "The migration barrier is the highest saddle of the lowest path found on which the guest can travel without end, over the defect's lowest form. The pair has to travel as a whole, so the vacancy must also get round the guest, or leave it and come back. A binding energy is positive where the two attract. The activation energies are the highest saddle over the lone guest on its site, with and without the cost of making the vacancy, and hold at low temperature while few guests are paired. But where a vacancy costs less than the binding energy, most guests on these sites are paired in equilibrium, so the one with equilibrium vacancies counts from the pair, and equals the migration barrier. Clusters aren't allowed for. A guest that prefers another sort of site has to pay that difference too. A removed host atom goes to a reservoir at either of two limits. Each is where the host meets that pure element (body-centred cubic Mo; face-centred cubic Al) or, if that comes first, where the other element's vacancies cost nothing. Each method has its own limits, which are named as in r²SCAN. These are outer bounds, which ignore antisites, the host's other compounds and any that the guest would form. A relaxation volume is by how much the defect would swell a free crystal, and directions are on the conventional cell's three axes.", "known_errors": "Against measurements, the main method's activation energies with equilibrium vacancies, taken at a pure element's chemical potential or midway between the two and not at these records' narrower limits, were 51% off on average (2.25 eV, and at worst 101% too high, for Mo in MoSi₂) for 10 cases in TiC, ZrC, NbC, NiAl, MoSi₂, TiSi₂, CoSi₂ and TiN, and 9 were too high. That misses our mark for the values. The other functionals erred alike. The cell's size and the search's limits explain a part. The rest, which wasn't tested, is probably that real samples are off stoichiometry, and diffuse by clusters of defects or along boundaries. So diffusion in a real film may be many decades faster. The barrier wasn't checked apart from the other terms. In tests, a final mesh 1.6 times as dense moved 9 barriers by 0.01 eV on average (0.4% of their size, and 0.03 eV at most), and 21 vacancies' formation energies by 0.03 eV on average (1.4% of their size, and 0.13 eV at most). Cells of twice the size moved 14 barriers by 0.09 eV on average (3.0% of their size, and 0.39 eV at most), and 12 vacancies' formation energies by 0.07 eV on average (2.3% of their size, and 0.29 eV at most). VASP in our DFT code's place moved 7 barriers by 0.01 eV on average (0.3% of their size, and 0.02 eV at most), and 4 vacancies' formation energies by 0.01 eV on average (0.3% of their size, and 0.02 eV at most). The search can miss a lower path or form. Of 53 routes that a test searched again, twice as hard and with other potentials, 4 ended with a saddle or a resting form over 0.1 eV lower, and 2 with one that much higher, by up to 23% of the barrier. Binding energies are less sure in proportion. The denser mesh moved 7 of them by 0.03 eV on average (9% of their size, and 0.06 eV at most), and the larger cells moved 10 by 0.04 eV (10%, and 0.14 eV at most).", "doubts": ["Some of these results are doubtful; see the notes after them."], "host": {"name": "Mo₃Al", "structure": "Cr₃Si type (A15)", "space_group": "Pm-3n (223)", "r²SCAN lattice constants, Å": [4.947, 4.947, 4.947], "r²SCAN bulk modulus, GPa": 235, "supercell": "128 sites, at least 13.99 Å from their images", "formation energy, eV per atom": {"r²SCAN": -0.26, "PBEsol": -0.24, "RPBE": -0.23, "optB86b-vdW": -0.23}, "r²SCAN mean Bader charges, e": {"Mo": -0.39, "Al": 1.17}, "r²SCAN chemical potentials, in eV from the pure elements'": {"Mo-rich": {"Mo": 0.0, "Al": -1.03}, "Al-rich": {"Mo": -0.34, "Al": 0.0}}}, "values": {"migration barrier, eV": {"r²SCAN": 3.51, "PBEsol": 3.47, "RPBE": 3.23, "optB86b-vdW": 3.33}, "vacancy's formation energy, eV": {"against pure Mo": {"r²SCAN": 3.36, "PBEsol": 3.35, "RPBE": 3.05, "optB86b-vdW": 3.2}, "Mo-rich": {"r²SCAN": 3.36, "PBEsol": 3.35, "RPBE": 3.05, "optB86b-vdW": 3.2}, "Al-rich": {"r²SCAN": 3.02, "PBEsol": 3.03, "RPBE": 2.74, "optB86b-vdW": 2.9}}, "activation energy with equilibrium vacancies, eV": {"Mo-rich": {"r²SCAN": 6.52, "PBEsol": 6.48, "RPBE": 5.96, "optB86b-vdW": 6.2}, "Al-rich": {"r²SCAN": 6.18, "PBEsol": 6.16, "RPBE": 5.65, "optB86b-vdW": 5.9}}, "binding energy of the lowest pair, eV": {"r²SCAN": 0.36, "PBEsol": 0.34, "RPBE": 0.33, "optB86b-vdW": 0.33}, "activation energy at a fixed concentration of vacancies, eV": {"r²SCAN": 3.16, "PBEsol": 3.13, "RPBE": 2.9, "optB86b-vdW": 3.0}, "r²SCAN binding energy of a pair 4.63 Å apart, partly with the quicker settings, eV": 0.06, "the path's highest hop that moves the guest": {"in which": "the guest moves 2.31 Å", "its top over the lowest pair, eV": {"r²SCAN": 2.52, "PBEsol": 2.43, "RPBE": 2.29, "optB86b-vdW": 2.31}}, "directions": "That barrier is for travel along [1 0 0] or any equivalent. A vacancy that goes further than 4.7 Å from the guest wasn't tried, and might open more directions at that barrier.", "migration barrier in all three dimensions (an upper bound), eV": {"r²SCAN": 3.59, "PBEsol": 3.55, "RPBE": 3.27, "optB86b-vdW": 3.37}, "agreement": "r²SCAN, PBEsol, RPBE and optB86b-vdW put the migration barrier from 3.23 to 3.51 eV, a spread of 8% of r²SCAN's value."}, "rates": {"about": "Each is log₁₀ of a rate in s⁻¹, as ν exp(−E/kT) with that functional's energy. ν is 4.3 THz, the frequency in a sine-shaped well of the limiting hop's r²SCAN height, length and mass. That leaves out the entropy and the number of equivalent hops, which can add two or more decades, and an error of 0.1 eV is 0.75 decades at 400 °C.", "one pair's passages over the highest saddle": {"100 °C": {"r²SCAN": -34.8, "PBEsol": -34.2, "RPBE": -31.0, "optB86b-vdW": -32.4}, "400 °C": {"r²SCAN": -13.7, "PBEsol": -13.4, "RPBE": -11.6, "optB86b-vdW": -12.3}, "800 °C": {"r²SCAN": -3.9, "PBEsol": -3.7, "RPBE": -2.5, "optB86b-vdW": -3.0}}}, "the lowest form, in r²SCAN": {"form": "The guest is on a site of Mo, 0.07 Å from its centre. Empty site: Mo (3.1 Å from the guest).", "guest's nearest atoms' distances, Å": {"Mo": [2.49, 2.5, 2.97, 2.98, 2.98, 3.0, 3.0, 3.03, 3.11], "Al": [2.71, 2.71, 2.72, 2.76]}, "guest's Bader charge, e": -2.09, "guest's Bader volume, Å³": 24.0, "guest's moment, μB": 0.0, "relaxation volume, Å³": -6.2, "atoms around the guest (x y z from it, Å)": "Mo 2.49 0.01 0.04; Mo -2.50 0.05 0.06; Al 1.23 -2.41 0.06; Al -1.23 0.04 -2.41; Al 1.22 2.42 0.13; Al -1.17 0.10 2.50; Mo -1.24 -2.43 -1.19; Mo 1.24 -1.20 -2.43; Mo -1.24 -2.39 1.28; Mo 1.25 -1.08 2.50; Mo 1.24 1.28 -2.42; Mo -1.23 2.50 -1.18; Mo -1.26 2.54 1.29"}, "the highest saddle, in r²SCAN": {"on a hop in which": "an atom of Mo moves 3.09 Å", "that atom's nearest atoms' distances, Å": {"Mo": [2.44, 2.44, 3.16, 3.17], "Al": [2.49, 2.49], "Os": [2.67]}, "guest's nearest atoms' distances, Å": {"Mo": [2.49, 2.49, 2.67, 2.91, 2.91, 2.98, 2.98, 2.99, 3.0], "Al": [2.65, 2.65, 2.98, 2.98]}, "guest's Bader charge, e": -1.91, "guest's Bader volume, Å³": 22.1, "guest's moment, μB": 0.0, "relaxation volume, Å³": -2.0, "atoms around the guest (x y z from it, Å)": "Mo -2.48 0.13 0.13; Mo 2.48 0.13 0.13; Al -1.24 0.13 -2.34; Al 1.24 -2.34 0.13; Mo 0.00 1.89 1.89; Mo 1.25 -1.13 -2.37; Mo -1.25 -2.38 -1.13; Mo -1.20 2.55 -0.96; Al 1.37 2.65 -0.04; Mo 1.21 -0.96 2.55; Al -1.36 -0.05 2.65; Mo 1.24 1.34 -2.37; Mo -1.24 -2.37 1.35"}, "path": {"about": "Energies here are r²SCAN's with the quicker settings, over form A, which is the lowest with the final ones. These hops can be repeated without end, and each round advances the guest by 2.47 Å along [1 0 0] on average.", "forms": {"A": {"energy, eV": 0.0, "form": "The guest is on a site of Mo, 0.07 Å from its centre. Empty site: Mo (3.1 Å from the guest)."}, "B": {"energy, eV": 0.07, "form": "The guest is on a site of Mo, 0.08 Å from its centre. Empty site: Mo (2.4 Å from the guest)."}}, "hops": [{"from": "A", "to": "A", "in which": "an atom of Mo moves 3.09 Å", "top, eV": 3.46}, {"from": "A", "to": "B", "in which": "an atom of Mo moves 3.09 Å", "top, eV": 3.46}, {"from": "B", "to": "B", "in which": "the guest moves 2.31 Å", "top, eV": 2.52}, {"from": "B", "to": "A", "in which": "an atom of Mo moves 3.09 Å", "top, eV": 3.46}]}, "notes_on_the_results": {"doubts": ["A host atom's hop limits the path, and atoms can take wrong sites well under its top. Cycles with two host atoms on wrong sites weren't tried, so the barrier is an upper bound."]}, "run_times": ["r²SCAN relaxation of the perfect supercell, in our DFT code (128 atoms): 73 s on 16 vCPUs (AMD EPYC).", "r²SCAN single points at the full cutoff, on the fine mesh with a search for lower electronic states, and on the coarse mesh, in our DFT code, 9 runs (127 to 128 atoms): 47 to 68 s each on one H100.", "single points in PBEsol, RPBE, optB86b-vdW, in our DFT code, 4 runs (127 to 128 atoms): 12 to 76 s each on one H100.", "relaxations of a reference crystal or molecule in each functional, in our DFT code, 8 runs (1 to 8 atoms): 6 to 37 s each on 8 vCPUs (AMD EPYC, AMD EPYC 9755, Intel Xeon).", "a search for forms and paths with the learned potential PET-MAD-S 1.6, which only proposes structures (127 atoms): 946 s on 8 vCPUs (Intel Xeon).", "a stretch of the search for the lowest path, which is many r²SCAN relaxations and elastic bands, in our DFT code (127 atoms): 223 s on one H100.", "a search for single sites' forms with the learned potential PET-MAD-S 1.6, which only proposes structures, 2 runs (127 to 128 atoms): 67 to 300 s each on 4 vCPUs (AMD EPYC, Intel Xeon).", "r²SCAN relaxations of one site, in our DFT code, 2 runs (127 to 128 atoms): 239 to 420 s each on 8 vCPUs (AMD EPYC, AMD EPYC 9755)."]}